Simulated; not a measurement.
{"property": "capture of carriers at a defect's level", "host": "Hf₀.₅Zr₀.₅O₂ in hafnia's polar orthorhombic form, with Hf and Zr in alternate (001) planes", "formula": "HfZrO4", "space_group": "Pc", "defect": "La on a site of Hf next to Y on a site of Zr", "symbol": "La_Hf–Y_Zr", "level": "(0/-1)", "series": ["Capture at the levels of La_Hf–Y_Zr in Hf₀.₅Zr₀.₅O₂ in hafnia's polar orthorhombic form, with Hf and Zr in alternate (001) planes", "Capture at the (0/-1) level of La_Hf in Hf₀.₅Zr₀.₅O₂ in hafnia's polar orthorhombic form, with Hf and Zr in alternate (001) planes, alone and with a neighbouring defect", "Capture at the (0/-1) level of Y_Zr in Hf₀.₅Zr₀.₅O₂ in hafnia's polar orthorhombic form, with Hf and Zr in alternate (001) planes, alone and with a neighbouring defect"], "method": "Every value is calculated by DFT, and not measured, in our plane-wave PAW DFT code. Each is under its method's name: the screened hybrid HSE06; DD-r²SCAN, which is r²SCAN with a share of 1/ε∞ = 0.205 of unscreened exact exchange; the middle-range hybrid HISS; or plain r²SCAN, whose gap is too narrow. The cell has 144 sites, on r²SCAN's lattice, with one mean-value k-point and smooth cutoffs centred on 510 eV (HSE06 and HISS) and 540 eV (DD-r²SCAN and r²SCAN). Each charge's start came from a search of many sites, shapes and spins in r²SCAN and HSE06, on an earlier build. HSE06 relaxed those starts. To find two states that a downhill path joins, one charge's structure is then given the other charge and relaxed. Each method relaxed both states at those spins, and followed each along the line through the minima, with closed shells kept unpolarised. Lower electronic states were searched for at both minima's structures, and not at the other points. The points take a looser SCF tolerance than the default, which moved a test's energy by under 0.2 meV. Where the carrier leaves its orbital on the defect, the difference of the two curves is extended as a straight line. Levels have Kumagai and Oba's correction (Phys. Rev. B 89, 195205), and count from that method's own band edges. The ions beyond the cell are added, as a second vibration that a point charge displaces, to the relaxation energies, Huang–Rhys factors, light, barriers and cross-sections. Cross-sections follow Alkauskas, Yan and Van de Walle (Phys. Rev. B 90, 075202), on each method's anharmonic curves. All take HSE06's electron–phonon coupling with the bands within 26 meV of the edge, uncorrected for the cell's charge, and a point charge's Sommerfeld factor at HSE06's harmonic mean mass. That analysis is by our own code. There is no spin–orbit coupling, dispersion term, vibrational entropy or narrowing of the gap by vibrations.", "lab_check": {"result": "This kind missed most of the marks that were set before it was compared with measurements. Only its levels passed. The figures are HSE06's, mostly for Si, Ge and GaN, and no gate oxide or silicon nitride was checked.", "levels": "Passed in HSE06 and DD-r²SCAN, and missed in the other two. 55 of 57 were found, and missed by 0.13 eV on average (10% of the gap), and by up to 0.67. DD-r²SCAN's missed by 0.13, HISS's by 0.18 and r²SCAN's by 0.28. Differences within a host missed by 0.14 eV, which is 90% of their mean size, though those over 0.2 eV had the right sign in 93% of pairs. The only three in oxides (Ga₂O₃ and ZnO) were all about 0.4 eV too shallow (34 to 71% of their depth). HSE06's gaps of GaN and AlN are 8% too narrow, and the other hybrids' 5 to 16% too wide. Oxides' gaps may be further off.", "relaxation_energies": "Missed. 20 were too large by 0.17 eV on average (53% of the measured mean), as an offset and not a factor, and the other hybrids' were larger still. In GaN about 0.07 eV of that comes from how the measured ones are defined. Changes within a host were good to 28%, and those over 0.1 eV had the right sign in 96% of pairs. Ten phonon energies were 37% too low, largely as they leave out the ions beyond the cell.", "light": "Missed. All 16 energies were too low, by 0.45 eV on average (17%; DD-r²SCAN's missed by 12% and HISS's by 11%) and by up to 1.3 in ZnO, though changes over 0.2 eV within a host all had the right sign. Ten widths in GaN were within 11% on average, but their order was unreliable.", "cross_sections": "Missed badly. 30 of 44 got a value. The 16 that release under three times their relaxation energy were off by a median factor of 10, and by up to 10⁵. The other 14 were off by a median factor of about 6,000, and by up to 10¹⁰ or more, nearly all too low, as were all 7 at attractive centres.", "barriers": "Missed. The cross-sections' own had a value for only 11, which missed by 0.02 eV on average, or as much as their size. Of the 16 classical barriers on the curves, 8 were under 0.1 eV, and the rest were 0.12 to 2.3 eV. So a high barrier or a small cross-section here doesn't show that the real capture is slow."}, "known_error": "A random sample, of 69 levels of 25 defects, was repeated in HSE06 in a cell about twice as large, at one k-point. In gaps over 2 eV the levels moved by 0.3% of the gap on average, the relaxation energies by 1.5% of their mean and the barriers by 5% of theirs. In narrower gaps those were 1.3%, 7% and 27%, the last mostly in a few cases. Cross-sections typically moved under twofold, but at worst by over 10⁵ (in Ge). By the later, fuller set of those repeats, about one in nine distances between the minima, and one in seven Huang–Rhys factors, moved by 10% or more. Searching 26 crossings in all coordinates changed their barriers by about 20% of their mean, and lowered 5 by over 0.1 eV. In a small cell, VASP's HSE06 repeated 172 sums of the two relaxation energies to 0.3% of their mean in the wider gaps, and to 0.5% in the narrower. In one more it ended in another electronic state, and was 55% higher. A barrier that rests on an extended curve is rough. Searching 61 defects again, with three times the random moves, found a lower state at 7 of their 183 stable charges (4%).", "definitions": "Q is the mass-weighted distance along the straight line from the higher charge's minimum (x = 0) to the lower's (x = 1). A charge's relaxation energy is its energy at the other's structure above its own minimum. Its phonon energy is from the cell's curvature along Q about that minimum, and its Huang–Rhys factor counts the phonons in its relaxation. A barrier on the curves is the least classical energy at which the two states meet, with the carrier at its band's edge. Tunnelling or a crossing off the line can make a real activation energy far lower, and a repulsive centre's field adds to it. Marcus's is (released − λ)²/4λ, for the mean relaxation energy λ, where the two are within twofold. A capture is inverted if it releases more than the final charge's relaxation energy. Light's energies are vertical ones, between the level and that band's edge. They're given where they lie in the gap and both charges keep the carrier on the defect, and don't show that it glows. A width is at half height, for a Gaussian. It takes one vibration along the line for all those in the cell, and so is narrower than they would give wherever soft and stiff ones both take part. A cross-section is for direct capture by many phonons alone, into one final structure, and is the coefficient over √(3kT/m), with the density-of-states mass. It leaves out capture through excited or hydrogen-like states, other vibrations, Auger capture and light, so a real one can be far larger. The carrier is taken to be in its band, though many oxides trap holes by themselves. A host's atom between the sites, with an empty site beside it, has sometimes just swung aside by about 1 Å, with its bonds whole. A small v is a vacancy.", "notes_with_values_in_HSE06_unless_they_name_another_method": ["In this host HSE06 traps a hole with no defect, about 0.35 eV from its band's edge. So a defect binds one only by as much as its level is deeper than that.", "Some of these results are doubtful; see the notes after them."], "band_gap_eV": {"HSE06": 5.62, "DD-r²SCAN": 6.33, "HISS": 6.49, "r²SCAN": 4.47}, "level_above_valence_band_eV": {"HSE06": 1.32, "DD-r²SCAN": 1.51, "HISS": 1.92, "r²SCAN": 0.3}, "distance_between_the_minima_u½Å": {"HSE06": 7.25, "DD-r²SCAN": 7.16, "HISS": 7.2, "r²SCAN": 7.67}, "longest_move_of_an_atom_Å": {"HSE06": 0.55, "DD-r²SCAN": 0.52, "HISS": 0.56, "r²SCAN": 0.53}, "part_of_each_relaxation_energy_from_ions_beyond_the_cell_eV": 0.29, "states": [{"charge": 0, "net_spin_μB": 0, "structure_in_HSE06": "One La lies on a 7-fold site of Hf, with 8 O at 2.27 to 2.76 Å. One Y lies on a 7-fold site of Zr, with 7 O at 2.19 to 2.35 Å. Those two atoms are 3.79 Å apart. Of the host's other atoms, these have drawn together: O–O from 2.54 to 1.45 Å and Hf–O from 3.28 to 2.25 Å.", "relaxation_energy_eV": {"HSE06": 2.11, "DD-r²SCAN": 2.17, "HISS": 2.84, "r²SCAN": 0.9}, "phonon_energy_meV": {"HSE06": 33, "DD-r²SCAN": 33, "HISS": 35, "r²SCAN": 31}, "Huang_Rhys_factor": {"HSE06": 59.0, "DD-r²SCAN": 60.0, "HISS": 76.0, "r²SCAN": 24.0}}, {"charge": -1, "net_spin_μB": 1, "structure_in_HSE06": "One La lies on a 7-fold site of Hf, with 8 O at 2.27 to 2.88 Å. One Y lies on a 7-fold site of Zr, with 7 O at 2.19 to 2.32 Å. Those two atoms are 3.81 Å apart.", "relaxation_is_a_rough_one_from_an_extended_curve_in": "HSE06, DD-r²SCAN and r²SCAN", "relaxation_energy_eV": {"HSE06": 4.38, "DD-r²SCAN": 4.45, "HISS": 4.61, "r²SCAN": 3.99}, "phonon_energy_meV": {"HSE06": 24, "DD-r²SCAN": 24, "HISS": 25, "r²SCAN": 19}, "Huang_Rhys_factor": {"HSE06": 180.0, "DD-r²SCAN": 180.0, "HISS": 180.0, "r²SCAN": 200.0}}], "electron_capture": {"reaction": "La_Hf–Y_Zr(0) + e⁻ → La_Hf–Y_Zr(-1)", "centre": "neutral", "energy_released_eV": {"HSE06": 4.3, "DD-r²SCAN": 4.82, "HISS": 4.58, "r²SCAN": 4.17}, "barrier_rests_on_an_extended_curve_in": "HSE06, DD-r²SCAN, HISS and r²SCAN", "barrier_on_the_curves_eV": {"HSE06": 0.0, "DD-r²SCAN": 0.01, "HISS": 0.0, "r²SCAN": "0.0 to 0.1, by where the extension begins"}, "Marcus's_barrier_eV": {"HISS": 0.05}, "no_cross_section": "No usable electron–phonon coupling was obtained."}, "hole_capture": {"reaction": "La_Hf–Y_Zr(-1) + h⁺ → La_Hf–Y_Zr(0)", "centre": "attractive", "energy_released_eV": {"HSE06": 1.32, "DD-r²SCAN": 1.51, "HISS": 1.92, "r²SCAN": 0.3}, "barrier_rests_on_an_extended_curve_in": "r²SCAN", "Marcus's_barrier_eV": {"HISS": 0.22}, "no_cross_section": "No usable electron–phonon coupling was obtained."}, "agreement_between_methods": {"the_level_lies": {"in the gap's lower half": "HSE06, DD-r²SCAN, HISS and r²SCAN"}, "the_lower_barrier_on_the_curves_is": {"the electron's": "HSE06, DD-r²SCAN and HISS"}, "the_electron's_capture_is": {"not inverted": "HSE06 and HISS", "inverted": "DD-r²SCAN and r²SCAN"}, "the_hole's_capture_is": {"not inverted": "HSE06, DD-r²SCAN, HISS and r²SCAN"}, "range_of_λ_among_the_hybrids_as_percent_of_its_mean": 14}, "atoms_in_HSE06": {"orbital_that_takes_the_carrier": "By Löwdin's projections at x = 0.4 and one k-point, which can make like atoms differ, it has 41% on O14 (mostly p) and 40% on O13 (mostly p), and 6% on the half of the atoms that is furthest from the defect.", "bonds_and_near_distances_that_change_most_Å_from_0_to_-1": ["Hf1–O8 2.250 → 3.082", "O13–O14 1.449 → 2.081", "Hf1–O14 2.649 → 2.192", "O13–La1 2.762 → 2.330", "Hf2–O13 2.954 → 3.172", "O2–La1 2.683 → 2.878"], "columns": "atom | place at x = 0, in Å from the defect's middle | move to x = 1, in Å | moments at x = 0 and 1, in μB | Bader charges likewise", "nearest_atoms": ["La1 | 1.39 0.12 -1.28 | 0.03 -0.07 0.01 | 0.00 0.05 | 2.20 2.19", "Y1 | -1.39 -0.12 1.28 | -0.02 0.04 -0.02 | 0.00 0.00 | 2.27 2.27", "O1 | 0.04 -1.15 2.58 | -0.01 0.00 0.01 | 0.00 0.00 | -1.40 -1.40", "O2 | -0.30 1.50 0.28 | -0.10 0.10 0.04 | 0.00 0.00 | -1.40 -1.40", "O3 | -2.05 0.96 3.14 | 0.01 -0.01 0.04 | 0.00 0.00 | -1.39 -1.39", "O4 | -2.58 -1.49 -0.09 | 0.00 -0.04 0.01 | 0.00 0.00 | -1.41 -1.41", "O5 | 0.12 -1.27 -0.01 | -0.02 -0.01 0.03 | 0.00 0.00 | -1.37 -1.37", "O6 | -2.72 -1.50 2.56 | 0.00 0.01 0.00 | 0.00 0.00 | -1.40 -1.40", "O7 | 3.35 1.03 -2.15 | 0.03 -0.02 0.00 | 0.00 0.00 | -1.37 -1.36", "O8 | -2.99 1.22 0.18 | -0.22 -0.21 0.21 | 0.00 0.00 | -1.41 -1.38", "O9 | 2.18 1.00 0.76 | -0.03 -0.04 0.03 | 0.00 0.00 | -1.34 -1.35", "O10 | -0.15 -1.17 -2.67 | -0.02 -0.02 0.02 | 0.00 0.00 | -1.38 -1.38", "O11 | 2.67 -1.51 -2.62 | 0.01 -0.03 -0.01 | 0.00 0.00 | -1.38 -1.39", "O12 | 2.83 -1.43 0.01 | 0.02 -0.03 0.02 | 0.00 0.01 | -1.37 -1.36", "O13 | 0.27 2.48 -2.19 | 0.34 -0.43 0.05 | 0.00 0.49 | -0.76 -1.04", "Hf1 | -1.52 2.43 -1.01 | 0.31 0.22 -0.25 | 0.00 0.00 | 2.75 2.77", "O14 | 0.09 3.87 -2.55 | -0.13 0.11 -0.01 | 0.00 0.37 | -0.76 -1.15", "Hf2 | 1.58 4.95 -1.26 | -0.02 0.00 -0.04 | 0.00 0.00 | 2.77 2.77", "Zr1 | -1.50 5.01 -3.86 | 0.02 -0.01 -0.02 | 0.00 0.02 | 2.73 2.73"]}, "curves_in_HSE06": {"columns": "x | Q in u½Å | the cell's energy in eV above its own minimum, of La_Hf–Y_Zr(0) | of La_Hf–Y_Zr(-1). Brackets mark a point that the curve leaves out, as one charge's electrons are changing their state there or before it, and a dash one that wasn't obtained.", "points": ["-0.48 | -3.50 | 2.651 | –", "-0.38 | -2.74 | 1.443 | –", "-0.27 | -1.94 | 0.632 | –", "-0.17 | -1.25 | 0.235 | (4.549)", "0.00 | 0.00 | 0.000 | (3.948)", "0.20 | 1.45 | 0.212 | 2.555", "0.40 | 2.90 | 0.681 | 1.376", "0.60 | 4.35 | 1.204 | 0.589", "0.80 | 5.80 | 1.608 | 0.144", "1.00 | 7.25 | 1.829 | 0.000", "1.20 | 8.67 | (1.965) | 0.134", "1.42 | 10.28 | (2.226) | 0.586", "1.66 | 12.00 | – | 1.432", "1.87 | 13.52 | – | 2.727"]}, "host_crystal": {"primitive_cell_Å": ["0.0000 5.0511 0.0000", "-0.0077 0.0000 5.0781", "5.2654 0.0000 -0.0080"], "supercell_matrix": [[-2, 1, -1], [1, -2, -1], [-1, -2, 1]], "nearest_image_Å": 12.5, "means_over_directions_in_r²SCAN": {"optical_permittivity": 4.88, "static_permittivity": 23.6, "mean_longitudinal_optical_phonon_meV": 83}, "masses_of_one_band_and_valley_in_HSE06": {"electron": {"density_of_states": 1.8, "harmonic_mean": 1.8}, "hole": {"density_of_states": 2.5, "harmonic_mean": 1.7}}}, "notes_on_the_results": {"notes_with_values_in_HSE06_unless_they_name_another_method": ["At the other charge's structure La_Hf–Y_Zr(0) has a lower electronic state than the one whose values are given: by 0.54 eV in HSE06 (net spin 2 μB), 0.65 eV in DD-r²SCAN (net spin 2 μB), 0.76 eV in HISS (net spin 0 μB) and 0.29 eV in r²SCAN (net spin 2 μB).", "La_Hf–Y_Zr(-1) is never the lowest charge (a negative U), by at least 0.24 eV: 0 and -2 are equal at 1.08 eV from the valence band's edge.", "In HISS the carrier changes its orbital on the defect between the minima. The curves keep to one orbital, so barriers beyond that change are less sure.", "In r²SCAN the relaxation energy of La_Hf–Y_Zr(0) is from a calculated point that the curves leave out, where the carrier has partly spread. The extended curve passes above it, at 1.04 eV, since the spreading lowers that point and the extension can overshoot, so the hole's barrier is rough.", "In r²SCAN a curve has a hump between the minima, so the straight line is a poor path, and its barriers, phonon energies and cross-sections may be far off."]}, "run_times": ["HSE06 relaxation and search for lower electronic states in our DFT code, 3 runs (144 atoms): 29 to 38 s each on one H100.", "HSE06 in our DFT code: both charges' relaxations, the points of both curves, and the searches for lower electronic states (144 atoms): 257 s on one H100.", "HSE06 relaxation of the perfect supercell, and band edges in the primitive cell, in our DFT code (144 atoms): 24 s on one H200.", "DD-r²SCAN in our DFT code: both charges' relaxations, the points of both curves, and the searches for lower electronic states (144 atoms): 311 s on one H100.", "DD-r²SCAN relaxation of the perfect supercell, and band edges in the primitive cell, in our DFT code (144 atoms): 24 s on one H200.", "HISS in our DFT code: both charges' relaxations, the points of both curves, and the searches for lower electronic states (144 atoms): 321 s on one H100.", "HISS relaxation of the perfect supercell, and band edges in the primitive cell, in our DFT code (144 atoms): 34 s on one H200.", "r²SCAN in our DFT code: both charges' relaxations, the points of both curves, and the searches for lower electronic states (144 atoms): 1,502 s on 32 vCPUs (Intel Xeon Platinum 8488C).", "r²SCAN relaxation of the perfect supercell, and band edges in the primitive cell, in our DFT code (144 atoms): 17 s on 32 vCPUs (AMD EPYC)."]}